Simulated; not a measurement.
{"formula": "MgIr2Al2", "space_group": "P4/mbm", "property": "Mössbauer parameters", "of": {"nucleus": "193Ir"}, "method": {"name": "r²SCAN", "program": "dft", "known_error": "These runs use's own PAW data, which differ from the ground state's."}, "notes": ["Spin–orbit coupling is left out, which can move the gradients at and beside Ir. In our tests it moved some heavy elements' by next to nothing, and Bi's in Bi₂Se₃ by over half."], "caution": "The crystal's structure or ground state is in some doubt; see the notes after the results.", "values": {"sites": {"Ir": {"isomer_shift_mm_per_s": 0.26, "quadrupole_splitting_mm_per_s": -4.17, "Vzz_1e21_V_per_m2": -25.5, "asymmetry": 0.62, "Vzz_axis": "along c"}}}, "structure": {"cell": {"a": 7.208, "c": 2.907}, "sites": [["Mg", "2a", 0, 0, 0], ["Ir", "4g", 0.1522, 0.6522, 0], ["Al", "4h", 0.3565, 0.8565, 0.5]], "relaxed_in": "r²SCAN", "starting_structure": "a calculated one from the Alexandria database"}, "ground_state": {"method": "r²SCAN", "program": "dft", "energy_above_hull_meV_per_atom": 50, "magnetic_order": "none"}, "notes_on_the_results": {"notes": ["The parameters are for atoms at rest. Velocities are for the γ ray of 73 keV. The splitting has the sign of eQVzz, for the ground level's tabulated quadrupole moment Q of +751 mb (Stone, IAEA, INDC(NDS)-0833, 2021).", "By Löwdin's projections in the DFT code, Ir's d orbitals hold 8.35 electrons, and dxy + dx²−y² − (dxz + dyz)/2 − dz² is +0.18, with z along the axis of Vzz. These counts move charge from anions to cations, so they compare only between sites with like neighbours, and to about 0.03 electron. A positive imbalance makes Vzz more positive, but uneven p orbitals, which aren't counted, often outweigh it.", "The isomer shift is against Ir metal, from the density at the nucleus by a straight line that is fitted to the measured shifts of 7 sites. So few sites make the known error itself unsure, and five of them are complex ions, which we calculated in salts of our own choice.", "The remaining notes are on the crystal's structure and ground state.", "Another structure of this formula, one from Alexandria in space group P4/mbm too but with its atoms arranged differently, lies 12 meV per atom below the crystal."]}, "run_times": {"this_property": ["r²SCAN single point with electric field gradients (10 atoms, 2,560 k-points): 98 s on 4 vCPUs (Intel Xeon).", "r²SCAN single point with electric field gradients on a coarser k-mesh as a check (10 atoms, 1,274 k-points): 18 s on 4 vCPUs (Intel Xeon).", "r²SCAN single point (10 atoms, 550 k-points): 20 s on 4 vCPUs (Intel Xeon).", "Together these used 9.1 vCPU-minutes."]}}